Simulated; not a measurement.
{"formula": "Pr(OH)3", "space_group": "P6_3/m", "property": "Seebeck coefficient against doping and temperature", "of": {"carriers": "holes"}, "method": {"name": "Boltzmann equation at a constant relaxation time, on HSE06's bands without spin–orbit coupling, as our own script fitted them to its levels and r²SCAN's", "program": "Our DFT code and BoltzTraP2 26.3.1", "known_error": "In our only tests with gaps over 1 eV in r²SCAN, on three oxides and TiCoSb, whose gaps reach 2.2 eV, it fell short of all 14 measured coefficients, typically by a third. Those tests were with spin–orbit coupling."}, "notes": ["BoltzTraP2 interpolated the bands from 72 k-points that symmetry leaves distinct, and misses further points near the edges by about 1 meV.", "Each mass is that of one parabolic band with as many holes and the same conductivity or Seebeck coefficient.", "The values without an axis are for grains of all orientations side by side.", "While one sign of carrier conducts, the coefficient depends on how the relaxation time changes with energy, and not on its length. The second set of values has scattering in proportion to the density of states, which in doped crystals missed measurements by more, nearly always falling short, and sometimes had the wrong sign.", "Doping only moves the Fermi level in the static crystal's bands, which is crude at 10²¹ per cm³. Phonon drag and polarons are left out, and whether the crystal can be so doped or so heated isn't calculated.", "The remaining notes are on the crystal's structure and ground state.", "Pr is calculated as trivalent, with its 4f electrons held in the core, so their moment and levels are left out. Its PAW file is pslibrary's, regenerated with an added f projector that was set by agreement with VASP.", "Pr's filled 4f level can really lie above the anions' bands, and narrow the gap greatly.", "The gap in r²SCAN is usually too narrow, unless a real 4f level lies inside it."], "caution": "Some of these results are doubtful; see the notes after them.", "values": {"net_doping_per_cm3": [1e+18, 1e+19, 1e+20, 1e+21], "seebeck_coefficient_microvolt_per_K": {"300 K": [537, 340, 159, 60], "600 K": [645, 448, 257, 115], "900 K": [719, 521, 326, 159]}, "seebeck_coefficient_with_scattering_by_density_of_states_microvolt_per_K": {"300 K": [476, 280, 104, -1], "600 K": [568, 370, 178, 28], "900 K": [630, 432, 237, 68]}, "seebeck_coefficient_by_axis_microvolt_per_K": {"a": {"300 K": [546, 349, 170, 75], "600 K": [665, 468, 278, 128], "900 K": [734, 536, 341, 166]}, "c": {"300 K": [531, 334, 151, 44], "600 K": [630, 433, 242, 102], "900 K": [705, 507, 313, 152]}}, "conductivity_over_relaxation_time_1e18_per_ohm_m_s": {"300 K": [0.021, 0.21, 2.0, 13], "600 K": [0.017, 0.17, 1.6, 12], "900 K": [0.013, 0.13, 1.3, 10]}, "conductivity_over_relaxation_time_by_axis_1e18_per_ohm_m_s": {"a": {"300 K": [0.012, 0.12, 1.2, 10], "600 K": [0.011, 0.11, 1.1, 9.2], "900 K": [0.0091, 0.091, 0.9, 7.9]}, "c": {"300 K": [0.04, 0.39, 3.6, 19], "600 K": [0.029, 0.29, 2.7, 17], "900 K": [0.021, 0.21, 2.0, 15]}}, "fermi_level_below_the_valence_band_top_eV": {"300 K": [-0.1, -0.04, 0.04, 0.19], "600 K": [-0.26, -0.14, -0.01, 0.16], "900 K": [-0.46, -0.28, -0.09, 0.12]}, "conductivity_mass_in_electron_masses": {"300 K": [1.3, 1.3, 1.4, 2.1], "600 K": [1.7, 1.7, 1.8, 2.4], "900 K": [2.2, 2.2, 2.2, 2.8]}, "seebeck_mass_in_electron_masses": {"300 K": [1.4, 1.4, 1.4, 2.0], "600 K": [1.6, 1.6, 1.7, 2.1], "900 K": [1.9, 1.9, 1.9, 2.2]}, "highest_power_factor_over_relaxation_time_1e10_W_per_m_K2_s": {"300 K": 5.0, "600 K": 16, "900 K": 26}, "doping_at_that_power_factor_per_cm3": {"300 K": 1e+20, "600 K": 1e+21, "900 K": 1e+21}, "seebeck_coefficient_at_that_power_factor_microvolt_per_K": {"300 K": 138, "600 K": 115, "900 K": 159}, "gap_of_these_bands_eV": 5.39}, "structure": {"cell": {"a": 6.494, "c": 3.773}, "sites": [["Pr", "2c", "1/3", "2/3", 0.25], ["O", "6h", 0.3921, 0.0819, 0.25], ["H", "6h", 0.2749, 0.1313, 0.25]], "relaxed_in": "r²SCAN", "starting_structure": "a calculated one from the Materials Project"}, "ground_state": {"method": "r²SCAN", "program": "our DFT code", "energy_above_hull_meV_per_atom": 0, "magnetic_order_without_4f_moments": "none"}, "notes_on_the_results": {"notes": ["The bands are r²SCAN's, corrected by a fit to HSE06's own levels at 57 k-points. Near the edges the fit misses a point that is left out of it by about 1 meV, on average.", "The bands have a gap of 5.39 eV, against a gap of 4.27 eV in r²SCAN. The 4f electrons of Pr are held in the core. That leaves out their moments, which would scatter the carriers, and their levels, which may lie in the gap and trap them.", "Within 0.3 eV of their top, the valence bands have maxima at Γ (one valley).", "These bands leave out spin–orbit coupling, which our DFT code can't give with the PAW files that we made to hold 4f in the core. It would change the coefficient wherever it splits or moves a band's edge. In VASP's r²SCAN, the bands have a gap of 4.23 eV with it, and a gap of 4.24 eV without.", "The highest power factor is sought among the dopings of 10¹⁷ to 10²¹ per cm³ that give the coefficient the carriers' own sign, and leave the Fermi level within 0.5 eV of the gap. At 600 and 900 K it is still rising at one of those limits.", "The remaining notes are on the crystal's structure and ground state.", "Learned potentials relaxed some other structures of this formula and put them higher, and DFT didn't calculate them, so one may still be lower."]}, "run_times": {"this_property": ["Our DFT code, r²SCAN single point with band energies, 3 runs (14 atoms, 96 k-points): from 5 s (bands at 9 k-points) to 11 s (bands at 44 k-points) on 4 vCPUs (AMD EPYC), summing to 26 s.", "Gaussian-process model of a hybrid's correction to the bands, 3 runs: 1 to 2 s each on 4 vCPUs (AMD EPYC), summing to 4 s.", "Our DFT code, HSE06 single point with band energies, 2 runs (14 atoms, 45 k-points, light settings): 1.7 min (bands at 28 k-points) and 1.8 min (bands at 20 k-points) on 16 vCPUs (AMD EPYC).", "BoltzTraP2, band interpolation and Boltzmann transport (14 atoms, 7 bands, 72 irreducible k-points): 7 s on 4 vCPUs (AMD EPYC).", "BoltzTraP2, band interpolation and search for valleys (14 atoms, 7 bands, 72 irreducible k-points): 2 s on 4 vCPUs (AMD EPYC).", "Together these used 59 vCPU-minutes."]}}